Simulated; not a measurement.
{"formula": "Bi2Sn2O7", "space_group": "Fd-3m", "property": "shifts of the vibrations at Γ with pressure", "method": {"name": "harmonic modes at Γ, from force constants by perturbation theory in r²SCAN, in cells with 2% less and more volume, with the shape and atoms relaxed", "program": "The DFT code, with our own scripts for the modes and their slopes", "known_error": "In our tests on 14 insulators without moments, half of 62 measured slopes, all under 10 cm⁻¹ per GPa, were met within 0.4, and nine in ten within 1.1."}, "notes": ["A Grüneisen parameter is −d ln ν/d ln V, and a slope is that times the frequency over the bulk modulus, both at zero pressure and 0 K.", "A line whose frequency is imaginary or zero is given no shift.", "In our tests, two codes' Grüneisen parameters differed by up to 0.15 for lines above 170 cm⁻¹, and mostly by up to 0.4 for those from 90 to 150, and none under 90 was compared. For a line near 90 cm⁻¹ that pressure softens fast, they were −5.9 and −4.4.", "Polar modes are taken at their transverse frequencies.", "A negative frequency is an imaginary one.", "The vibrations are calculated without spin–orbit coupling, which can shift them with such heavy atoms.", "The remaining notes are on the crystal's structure and ground state.", "A real form can lie above another if it is made at high pressure or temperature. DFT can also misrank two forms, as r²SCAN puts rutile above anatase, and hcp Co above bcc.", "With spin–orbit coupling a gap in r²SCAN is usually too narrow, so it needn't be nearer the real one than the gap without."], "caution": "Some of these results are doubtful; see the notes after them.", "values": {"highest_mode_slope_cm-1_per_GPa": null, "highest_mode_gruneisen_parameter": null, "least_gruneisen_parameter_of_modes_from_50_cm-1": null, "modes": [{"frequency_cm-1": -77, "symmetry": "T2u", "allowed_in": "neither Raman nor infrared", "gruneisen_parameter": null, "slope_cm-1_per_GPa": null, "kinetic_energy_and_motion": "Bi 92%"}, {"frequency_cm-1": -46, "symmetry": "T1u", "allowed_in": "infrared", "gruneisen_parameter": null, "slope_cm-1_per_GPa": null, "kinetic_energy_and_motion": "Bi 42%, O 33%, Sn 25%"}, {"frequency_cm-1": 68, "symmetry": "Eu", "allowed_in": "neither Raman nor infrared", "gruneisen_parameter": null, "slope_cm-1_per_GPa": null, "kinetic_energy_and_motion": "Bi 92%"}, {"frequency_cm-1": 95, "symmetry": "T1u", "allowed_in": "infrared", "gruneisen_parameter": null, "slope_cm-1_per_GPa": null, "kinetic_energy_and_motion": "Bi 89%"}, {"frequency_cm-1": 139, "symmetry": "Eu", "allowed_in": "neither Raman nor infrared", "gruneisen_parameter": null, "slope_cm-1_per_GPa": null, "kinetic_energy_and_motion": "O 61%, Sn 36%"}, {"frequency_cm-1": 143, "symmetry": "T2u", "allowed_in": "neither Raman nor infrared", "gruneisen_parameter": null, "slope_cm-1_per_GPa": null, "kinetic_energy_and_motion": "Sn 75%, O 22%"}, {"frequency_cm-1": 151, "symmetry": "T1u", "allowed_in": "infrared", "gruneisen_parameter": null, "slope_cm-1_per_GPa": null, "kinetic_energy_and_motion": "O 87%"}, {"frequency_cm-1": 187, "symmetry": "T1u", "allowed_in": "infrared", "gruneisen_parameter": null, "slope_cm-1_per_GPa": null, "kinetic_energy_and_motion": "Sn 63%, O 37%"}, {"frequency_cm-1": 203, "symmetry": "A2u", "allowed_in": "neither Raman nor infrared", "gruneisen_parameter": null, "slope_cm-1_per_GPa": null, "kinetic_energy_and_motion": "Bi 96%"}, {"frequency_cm-1": 212, "symmetry": "T1g", "allowed_in": "neither Raman nor infrared", "gruneisen_parameter": null, "slope_cm-1_per_GPa": null, "kinetic_energy_and_motion": "O 100%"}, {"frequency_cm-1": 226, "symmetry": "T2u", "allowed_in": "neither Raman nor infrared", "gruneisen_parameter": null, "slope_cm-1_per_GPa": null, "kinetic_energy_and_motion": "O 75%, Sn 20%"}, {"frequency_cm-1": 257, "symmetry": "A2u", "allowed_in": "neither Raman nor infrared", "gruneisen_parameter": null, "slope_cm-1_per_GPa": null, "kinetic_energy_and_motion": "Sn 96%"}, {"frequency_cm-1": 280, "symmetry": "T2g", "allowed_in": "Raman", "gruneisen_parameter": null, "slope_cm-1_per_GPa": null, "kinetic_energy_and_motion": "O 100%"}, {"frequency_cm-1": 305, "symmetry": "T1u", "allowed_in": "infrared", "gruneisen_parameter": null, "slope_cm-1_per_GPa": null, "kinetic_energy_and_motion": "O 66%, Sn 29%"}, {"frequency_cm-1": 320, "symmetry": "Eg", "allowed_in": "Raman", "gruneisen_parameter": null, "slope_cm-1_per_GPa": null, "kinetic_energy_and_motion": "O 100%"}, {"frequency_cm-1": 335, "symmetry": "T1u", "allowed_in": "infrared", "gruneisen_parameter": null, "slope_cm-1_per_GPa": null, "kinetic_energy_and_motion": "O 68%, Sn 30%; stretches Sn–O"}, {"frequency_cm-1": 340, "symmetry": "Eu", "allowed_in": "neither Raman nor infrared", "gruneisen_parameter": null, "slope_cm-1_per_GPa": null, "kinetic_energy_and_motion": "Sn 57%, O 39%; stretches Sn–O"}, {"frequency_cm-1": 391, "symmetry": "T2g", "allowed_in": "Raman", "gruneisen_parameter": null, "slope_cm-1_per_GPa": null, "kinetic_energy_and_motion": "O 100%"}, {"frequency_cm-1": 437, "symmetry": "A2u", "allowed_in": "neither Raman nor infrared", "gruneisen_parameter": null, "slope_cm-1_per_GPa": null, "kinetic_energy_and_motion": "O 99%"}, {"frequency_cm-1": 470, "symmetry": "A1g", "allowed_in": "Raman", "gruneisen_parameter": null, "slope_cm-1_per_GPa": null, "kinetic_energy_and_motion": "O 100%"}, {"frequency_cm-1": 492, "symmetry": "T2g", "allowed_in": "Raman", "gruneisen_parameter": null, "slope_cm-1_per_GPa": null, "kinetic_energy_and_motion": "O 100%"}, {"frequency_cm-1": 526, "symmetry": "T1g", "allowed_in": "neither Raman nor infrared", "gruneisen_parameter": null, "slope_cm-1_per_GPa": null, "kinetic_energy_and_motion": "O 100%; stretches Sn–O"}, {"frequency_cm-1": 593, "symmetry": "T1u", "allowed_in": "infrared", "gruneisen_parameter": null, "slope_cm-1_per_GPa": null, "kinetic_energy_and_motion": "O 94%; stretches Sn–O"}, {"frequency_cm-1": 669, "symmetry": "T2u", "allowed_in": "neither Raman nor infrared", "gruneisen_parameter": null, "slope_cm-1_per_GPa": null, "kinetic_energy_and_motion": "O 95%; stretches Sn–O"}, {"frequency_cm-1": 714, "symmetry": "T2g", "allowed_in": "Raman", "gruneisen_parameter": null, "slope_cm-1_per_GPa": null, "kinetic_energy_and_motion": "O 100%; stretches Sn–O"}], "bulk_modulus_GPa": 176}, "structure": {"origin_choice": 2, "cell": {"a": 10.625}, "sites": [["Bi", "16c", 0, 0, 0], ["Sn", "16d", 0.5, 0.5, 0.5], ["O", "8a", 0.125, 0.125, 0.125], ["O", "48f", 0.4191, 0.125, 0.125]], "relaxed_in": "r²SCAN", "starting_structure": "a calculated one from the Materials Project"}, "ground_state": {"method": "r²SCAN", "program": "dft", "energy_above_hull_meV_per_atom": 22, "magnetic_order": "none"}, "notes_on_the_results": {"notes": ["An imaginary frequency means that in r²SCAN the crystal would distort along that vibration. Moving the atoms along the vibration at 77i cm⁻¹ would lower the space group to I-42d, R32 or Ima2, or further, depending on how its components are combined.", "No shift counts as a value, since the structure is unstable as calculated.", "Its harmonic spectrum, by frozen waves, has a mode of 77i cm⁻¹ at Γ, so the crystal may distort at 0 K, and all of this is for the undistorted structure.", "The remaining notes are on the crystal's structure and ground state.", "The crystal lies 22 meV per atom above another structure of this formula, one from OQMD in space group Cc.", "Without spin–orbit coupling, a wide gap in r²SCAN of an oxide of Bi is typically within about 10% of the measured edge of absorption."]}, "run_times": {"this_property": ["r²SCAN relaxation in a fixed cell, 3 runs (22 atoms, 5×5×5 k-mesh): from 5 s (1 step) to 9 s (3 steps) on 16 vCPUs (AMD EPYC), summing to 21 s.", "r²SCAN DFPT Γ-point phonons with their ground state, 3 runs (22 atoms, 3×3×3 k-mesh): 26 to 32 s each on 16 vCPUs (AMD EPYC), summing to 84 s.", "Together these used 28 vCPU-minutes."]}}